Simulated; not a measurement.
{"formula": "Hf6FeRh5", "space_group": "Cmmm", "property": "Bader charges", "method": {"name": "r²SCAN, with Bader's analysis of the density", "program": "our DFT code", "known_error": "In our tests on over 100 crystals, our DFT code's and VASP's mean charges of an element differed by 0.01 e in the median, and by about 0.3 e at most, in perchlorates, where our DFT code's match a calculation with all the electrons."}, "notes": ["Sites are numbered by element in the order of the structure's list, and are given only where an element's atoms differ by 0.05 e or more.", "A Bader charge is not an oxidation state: in a salt it's usually smaller, and in an alloy it also counts how the atoms share the space.", "Our own script averages the atoms' charges, and gives any maximum of the density on a bond between two like atoms of a non-metal or metalloid to those atoms.", "Electrons between the atoms, as in an electride, count as an atom's unless the density has a maximum there.", "The values leave out spin–orbit coupling.", "The remaining notes are on the crystal's structure and ground state.", "r²SCAN puts the magnetic metals Cr, Fe and Co too low in energy beside many of their compounds, so one that has been made can seem unstable, most of all where that element is among its competing phases.", "r²SCAN can give a metal moments that are too large, or that the real one lacks, and can choose the wrong order."], "caution": "The crystal's structure or ground state is in some doubt; see the notes after the results.", "values": {"mean_charges_e": {"Hf": 1.55, "Fe": -0.99, "Rh": -1.67}, "charges_of_unlike_sites_e": {"Hf1": 1.52, "Hf2": 1.57, "Rh1": -1.74, "Rh2": -1.73, "Rh3": -1.57}, "mean_basin_volumes_Å3": {"Hf": 13.5, "Fe": 16.9, "Rh": 21.3}}, "structure": {"cell": {"a": 4.595, "b": 13.819, "c": 6.44}, "sites": [["Hf", "4k", 0, 0, 0.246], ["Hf", "8n", 0, 0.3359, 0.2486], ["Fe", "2b", 0.5, 0, 0], ["Rh", "2c", 0.5, 0, 0.5], ["Rh", "4i", 0, 0.1689, 0], ["Rh", "4j", 0, 0.1684, 0.5]], "relaxed_in": "r²SCAN", "starting_structure": "a calculated one from the Alexandria database"}, "ground_state": {"method": "r²SCAN", "program": "our DFT code", "energy_above_hull_meV_per_atom": 52, "magnetic_order": "antiferromagnetic"}, "notes_on_the_results": {"notes": ["The remaining notes are on the crystal's structure and ground state.", "Against the structure on which the magnetic orders were first compared, the lowest one's relaxation strains the crystal by up to 2.5%."]}, "run_times": {"this_property": ["Our DFT code, r²SCAN single point with Bader charges (24 atoms, 216 k-points, spin-polarised): 4.2 min on 16 vCPUs (Intel Xeon)."]}}